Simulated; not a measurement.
{"molecule": "SeEtF", "what": "The cross section and rate for the ionisation of ethylfluoroselenium by electrons, with its polarisability, in the gas", "formula": "C2H5FSe", "ligands": {"Et": "ethyl"}, "about": "Each species is calculated as one molecule in vacuum, in its lowest form found. Molecules are chosen to fill series, and some have never been made.", "series": ["The ions of MEtF, in the gas", "The ions of SeFX, in the gas", "The ions of SeEtX, in the gas", "The ions of SeEt₂₋ₙFₙ, in the gas"], "method": {"structure": "The lowest form found of the neutral, a singlet, from starts that the learned potential OrbMol-v2 proposed. It was relaxed in ωB97X-D3(BJ), in PySCF.", "cross_section": "The binary-encounter-Bethe (BEB) model of Kim and Rudd (Phys. Rev. A 50, 3954), a formula with no fitted constant, on the binding and kinetic energies of Hartree–Fock orbitals from PySCF 2.15.1. Those are in def2-TZVP. The level with the largest share (95%) of the orbital that ωB97X-D3(BJ)'s ion lacks is moved to ωB97M-V's vertical ionisation energy, as is any that lies above that, and the others keep Hartree–Fock's energies, which are often too deep. The rates depend strongly on those levels, so they're rougher than the peak. It's the total over all the ions that a collision gives, but leaves out excitation followed by autoionisation. Orbitals of like energies are listed together. Atoms beyond Ne have that basis uncontracted, and SBKJC core potentials, after Huo and Kim (Chem. Phys. Lett. 319, 576). Ionisation from those cores is left out.", "on_G₀W₀'s_levels": "The same sum, on ωB97X-D3(BJ)'s orbitals in that basis, with their binding energies from PySCF's G₀W₀ (density-fitted, by analytic continuation), and with no level moved. Each estimates a band of the photoelectron spectrum, without spin–orbit coupling, though beyond about 20 eV a real band often breaks up into satellites. Levels that DFT puts deeper than 40 eV only keep DFT's energies, and are marked so. A level's make-up is Löwdin's, in the free atoms' orbitals.", "dipole_and_polarisability": "ωB97M-V without its VV10 term, in PySCF, with all electrons in x2c-TZVPPall and diffuse functions. The polarisability is the electronic part alone, from the dipole in small static fields."}, "checks_against_measurements": ["On 13 measured peak cross sections of main-group molecules (etchants, CO2 and halides of Si, Ga, Ge and Sn), BEB on Hartree–Fock's levels is off by a mean of 1.54 Å² (20.6%), and it misses the limits that were set beforehand (20% in values, 50% in their differences, and 85% of those with the right sign). Its mean signed error is -9.8%, and its largest is 3.71 Å². Its differences between related molecules are 38% off, and 10 of the 11 that are clearly not zero have the right sign. On those 13, BEB on G₀W₀'s levels is off by 22.7%, and misses the limits too. On 7 more (alcohols, oxides of nitrogen and C2H2), which are too few to judge, the two are off by 12.5% and 20.6%, or 16.1% and 19.5% with a rough value for SiMe4.", "The rates, and the cross sections away from the peak, aren't checked.", "On 240 measured photoelectron bands up to 20 eV, of 50 small closed-shell molecules with no metal (matched in order), G₀W₀ is off by a mean of 0.24 eV (1.6%) and at most 1.0 eV, which passes the limit of 3% that was set beforehand. On 58 measured first bands of closed shells, many with heavy atoms, G₀W₀ is off by a mean of 0.15 eV (1.3%) and at most 0.5 eV, which passes the limit of 3% that was set beforehand. Radicals' aren't checked.", "On 16 measured polarisabilities (of hydrides, halides, three metallocenes and OsO4), ωB97M-V is off by a mean of 0.31 Å³ (3.6%), which passes the limit of 6% that was set beforehand, as do its trends. It had no case like this one, so this counts as unchecked."], "vertical_ionisation_energy_eV": {"ωB97M-V": 8.92, "PBE0-D3(BJ)": 8.84, "r²SCAN-D4": 8.76, "B2GP-PLYP-D3(BJ)": 8.9, "CCSD(T)": 8.99}, "Hartree–Fock_orbitals_[binding_eV,kinetic_eV,electrons]": [[9.3, 23.0, 2, "moved to the ionisation energy"], [12.1, 29.6, 2], [14.1, 29.7, 2], [14.8, 32.6, 2], [15.9, 35.8, 2], [16.5, 52.3, 2], [17.6, 63.0, 4], [17.9, 53.3, 2], [22.5, 35.1, 2], [25.3, 29.2, 2], [29.1, 32.2, 2], [42.3, 101.3, 2], [306.2, 435.9, 4], [714.9, 1013.4, 2]], "BEB_cross_section_Å²": {"10 eV": 0.228, "12 eV": 0.652, "15 eV": 1.5, "20 eV": 3.46, "30 eV": 6.57, "50 eV": 9.28, "70 eV": 9.93, "100 eV": 9.76, "200 eV": 7.85, "500 eV": 4.66, "1000 eV": 2.84}, "its_peak": {"eV": 77, "Å²": 9.97}, "BEB_rate_coefficient_for_Maxwellian_electrons_m³_per_s": {"kT = 2 eV": {"value": 3.3e-16, "with_the_methods'_highest_and_lowest_ionisation_energies": [3.2e-16, 3.7e-16]}, "kT = 3 eV": {"value": 2.3e-15, "with_the_methods'_highest_and_lowest_ionisation_energies": [2.2e-15, 2.4e-15]}, "kT = 5 eV": {"value": 1.3e-14, "with_the_methods'_highest_and_lowest_ionisation_energies": [1.3e-14, 1.4e-14]}, "kT = 10 eV": {"value": 6.7e-14, "with_the_methods'_highest_and_lowest_ionisation_energies": [6.7e-14, 6.9e-14]}}, "on_G₀W₀'s_levels": {"G₀W₀_levels_[binding_eV,kinetic_eV,electrons,make-up]": [[9.0, 26.7, 2, "86% Se 4p"], [11.6, 35.9, 2, "36% Se 4p, 31% C 2p"], [13.4, 31.5, 2, "50% C 2p, 43% H 1s"], [13.9, 36.4, 2, "61% C 2p, 23% H 1s"], [14.5, 61.6, 2, "56% F 2p, 28% C 2p"], [15.0, 68.7, 2, "75% F 2p"], [15.2, 52.4, 2, "45% F 2p, 24% C 2p"], [15.9, 44.4, 2, "37% C 2p, 36% F 2p"], [16.5, 31.7, 2, "52% C 2p, 23% H 1s"], [20.3, 35.6, 2, "27% H 1s, 26% C 2s"], [22.6, 30.3, 2, "37% Se 4s, 22% C 2s"], [25.4, 32.3, 2, "51% C 2s, 21% H 1s"], [36.1, 100.2, 2, "87% F 2s"], [280.1, 435.5, 4, "99% C 1s", "DFT's"], [673.3, 1012.9, 2, "100% F 1s", "DFT's"]], "BEB_cross_section_Å²": {"10 eV": 0.196, "12 eV": 0.615, "15 eV": 1.55, "20 eV": 3.87, "30 eV": 7.36, "50 eV": 10.3, "70 eV": 11.0, "100 eV": 10.7, "200 eV": 8.6, "500 eV": 5.09, "1000 eV": 3.1}, "its_peak": {"eV": 76, "Å²": 11.0}, "BEB_rate_coefficient_for_Maxwellian_electrons_m³_per_s": {"kT = 2 eV": 3.3e-16, "kT = 3 eV": 2.4e-15, "kT = 5 eV": 1.5e-14, "kT = 10 eV": 7.5e-14}, "agreement": "Its first level, at 8.98 eV, is 1% above ωB97M-V's vertical ionisation energy. Its peak is 10% above that on Hartree–Fock's levels, and its rate at kT = 3 eV is 4% above theirs."}, "in_ωB97M-V": {"dipole_moment_D": 2.54, "mean_polarisability_Å³": 8.16}, "atoms_in_ωB97X-D3(BJ)_Å": "Se 0.000 0.000 0.000; C -0.256 -0.015 2.878; C 0.088 0.891 1.706; H -1.267 -0.412 2.768; H -0.210 0.544 3.818; H 0.437 -0.856 2.938; H -0.558 1.768 1.657; H 1.124 1.245 1.751; F -1.725 -0.370 0.081", "run_times": ["ωB97X-D3(BJ) relaxations of a neutral species, with its vibrations, and its single points in four functionals and with spin–orbit coupling, and its ions at that structure, its Hartree–Fock orbitals and its dipole in small fields, in PySCF (9 atoms): 413 s on 4 vCPUs (AMD EPYC).", "ωB97X-D3(BJ) single points of a neutral and its cation, with the neutral's Hartree–Fock orbitals and G0W0 levels, in PySCF (9 atoms): 32 s on 4 vCPUs (Intel Xeon)."]}